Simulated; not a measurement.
{"material": "amorphous Y₀.₅Zr₀.₅O₁.₂₇N₀.₃₂ on GaN", "family": "amorphous insulators on GaN and silicon carbide", "design": {"channel": "GaN", "host": "Zr", "guest": "Y", "share": 0.5, "nitrogen": 0.2}, "what": "one periodic stack of partly crystallised Y₀.₅Zr₀.₅O₁.₂₇N₀.₃₂ and GaN(0001), with two interfaces", "formula": "Ga120Y21Zr21H18N135O60", "method": "Quenched from the melt with the learned potential PET-MAD, and partly relaxed in r²SCAN with the channel's inner planes held. The barriers use this stack's line-up, HSE06 edges for the channel, and dielectric-dependent PBE0 edges for the vibrating glass. The channel is two mirrored halves, whose backs are capped with hydrogen and face each other across a gap.", "check_against_measurements": {"summary": "Barriers for holes were compared with 18 photoemission values from three groups, mostly of simple oxides on GaN. A change of insulator within one group's values was 0.63 eV off, against 1.03 eV for predicting no change, but among the metal oxides alone it was hardly better than predicting no change. Barriers for electrons failed the same check (1.6 eV off, no better than no change), and oxynitrides, the interface's own dipole and the other properties are unchecked.", "properties": {"barrier for holes": {"bar": "missed, with an error in a change of 0.63 eV, where 0.5 was allowed and predicting no change gives 1.03", "least_change_taken_as_resolved": "0.65 eV"}}, "failed": {"barrier for electrons": "an error in a change of 1.63 eV, against a bar of 0.50 and 1.60 for predicting no change"}}, "known_limit": "Against 12 measured cases on GaN and SiC, ten of this method's conduction edges were within about 0.8 eV, as often high as low. MgO's was about 3 eV too low, and that of an oxide of Al and Ti 1.5 eV too high. So a change in the barrier for electrons between insulators was no better than predicting none.", "caveats": ["By our own rule, a cell is partly crystallised if its cations' strongest Bragg peak is over half a perfect crystal's. Glassy ones have 0.15 to 0.4 of it, and some lie between.", "The hybrid's gaps of these glasses can miss those of real films by about 2 eV either way. Silica's is 9.9 eV against a measured 8.9 (Afanas'ev and Stesmans, 2000), and MgO's barriers on GaN are 2.3 eV for holes and 0.1 for electrons, against a measured 1.2 and 2.8 (Supardan and colleagues, 2019)."], "against_photoemission": "This very pair wasn't compared. In the check's ZrO₂ on GaN, the insulator's conduction edge over the channel's valence edge is 0.32 eV below one group's measured value, and the barrier for holes is 0.75 eV above one group's measured value. Nitrogen moves the valence edge, and this design may miss by another amount.", "quench_ps": 13.8, "partly_crystallised": true, "strongest_bragg_peak_of_the_cations": 0.5, "barriers_ev": {"electrons": 1.158, "holes": 0.19}, "r2scan_gap_at_one_k_point_ev": 1.649, "largest_force_left_ev_angstrom": 0.121, "structure_from_learned_potential": {"lattice_angstrom": [[9.567, 5.524, 0.0], [-9.567, 5.524, 0.0], [0.0, 0.0, 47.563]], "sites_fractional": [["Ga", 0.001, 0.5029, 0.5912], ["Ga", 0.1711, 0.8361, 0.5829], ["Ga", 0.997, 0.9995, 0.5886], ["Ga", 0.1613, 0.3325, 0.588], ["Ga", 0.3364, 0.6699, 0.5909], ["Ga", 0.3332, 0.1708, 0.5902], ["Ga", 0.4991, 0.5058, 0.5819], ["Ga", 0.6709, 0.8408, 0.594], ["Ga", 0.5282, 0.0139, 0.5939], ["Ga", 0.6676, 0.341, 0.5901], ["Ga", 0.8383, 0.6722, 0.5892], ["Ga", 0.8111, 0.1591, 0.5931], ["N", 0.1688, 0.6679, 0.5758], ["N", 0.3436, 0.0051, 0.5798], ["N", 0.1664, 0.1662, 0.5761], ["N", 0.3299, 0.5001, 0.5748], ["N", 0.5044, 0.8371, 0.5779], ["N", 0.4991, 0.3371, 0.5763], ["N", 0.6695, 0.6723, 0.5769], ["N", 0.8314, 0.0022, 0.577], ["N", 0.6649, 0.1812, 0.5739], ["N", 0.8351, 0.5046, 0.5766], ["N", 0.0039, 0.8363, 0.5748], ["N", 0.9896, 0.3289, 0.5777], ["Ga", 0.1666, 0.6646, 0.5346], ["Ga", 0.338, 0.0026, 0.5357], ["Ga", 0.1664, 0.1665, 0.5351], ["Ga", 0.3312, 0.5001, 0.5339], ["Ga", 0.5014, 0.8344, 0.5366], ["Ga", 0.5009, 0.3323, 0.5345], ["Ga", 0.6691, 0.6703, 0.5349], ["Ga", 0.832, 0.0007, 0.536], ["Ga", 0.6671, 0.1682, 0.5346], ["Ga", 0.8335, 0.4996, 0.5356], ["Ga", 0.9994, 0.8337, 0.5339], ["Ga", 0.9963, 0.3316, 0.5363], ["N", 0.0, 0.5, 0.5218], ["N", 0.1667, 0.8333, 0.5218], ["N", 0.0, 0.0, 0.5218], ["N", 0.1667, 0.3333, 0.5218], ["N", 0.3333, 0.6667, 0.5218], ["N", 0.3333, 0.1667, 0.5218], ["N", 0.5, 0.5, 0.5218], ["N", 0.6667, 0.8333, 0.5218], ["N", 0.5, 0.0, 0.5218], ["N", 0.6667, 0.3333, 0.5218], ["N", 0.8333, 0.6667, 0.5218], ["N", 0.8333, 0.1667, 0.5218], ["Ga", 0.0, 0.5, 0.4807], ["Ga", 0.1667, 0.8333, 0.4807], ["Ga", 0.0, 0.0, 0.4807], ["Ga", 0.1667, 0.3333, 0.4807], ["Ga", 0.3333, 0.6667, 0.4807], ["Ga", 0.3333, 0.1667, 0.4807], ["Ga", 0.5, 0.5, 0.4807], ["Ga", 0.6667, 0.8333, 0.4807], ["Ga", 0.5, 0.0, 0.4807], ["Ga", 0.6667, 0.3333, 0.4807], ["Ga", 0.8333, 0.6667, 0.4807], ["Ga", 0.8333, 0.1667, 0.4807], ["N", 0.1667, 0.6667, 0.4672], ["N", 0.3333, 1.0, 0.4672], ["N", 0.1667, 0.1667, 0.4672], ["N", 0.3333, 0.5, 0.4672], ["N", 0.5, 0.8333, 0.4672], ["N", 0.5, 0.3333, 0.4672], ["N", 0.6667, 0.6667, 0.4672], ["N", 0.8333, 1.0, 0.4672], ["N", 0.6667, 0.1667, 0.4672], ["N", 0.8333, 0.5, 0.4672], ["N", 0.0, 0.8333, 0.4672], ["N", 1.0, 0.3333, 0.4672], ["Ga", 0.1667, 0.6667, 0.4261], ["Ga", 0.3333, 1.0, 0.4261], ["Ga", 0.1667, 0.1667, 0.4261], ["Ga", 0.3333, 0.5, 0.4261], ["Ga", 0.5, 0.8333, 0.4261], ["Ga", 0.5, 0.3333, 0.4261], ["Ga", 0.6667, 0.6667, 0.4261], ["Ga", 0.8333, 1.0, 0.4261], ["Ga", 0.6667, 0.1667, 0.4261], ["Ga", 0.8333, 0.5, 0.4261], ["Ga", 0.0, 0.8333, 0.4261], ["Ga", 1.0, 0.3333, 0.4261], ["N", 0.0, 0.5, 0.4126], ["N", 0.1667, 0.8333, 0.4126], ["N", 0.0, 0.0, 0.4126], ["N", 0.1667, 0.3333, 0.4126], ["N", 0.3333, 0.6667, 0.4126], ["N", 0.3333, 0.1667, 0.4126], ["N", 0.5, 0.5, 0.4126], ["N", 0.6667, 0.8333, 0.4126], ["N", 0.5, 0.0, 0.4126], ["N", 0.6667, 0.3333, 0.4126], ["N", 0.8333, 0.6667, 0.4126], ["N", 0.8333, 0.1667, 0.4126], ["Ga", 0.0, 0.5, 0.3715], ["Ga", 0.1667, 0.8333, 0.3715], ["Ga", 0.0, 0.0, 0.3715], ["Ga", 0.1667, 0.3333, 0.3715], ["Ga", 0.3333, 0.6667, 0.3715], ["Ga", 0.3333, 0.1667, 0.3715], ["Ga", 0.5, 0.5, 0.3715], ["Ga", 0.6667, 0.8333, 0.3715], ["Ga", 0.5, 0.0, 0.3715], ["Ga", 0.6667, 0.3333, 0.3715], ["Ga", 0.8333, 0.6667, 0.3715], ["Ga", 0.8333, 0.1667, 0.3715], ["N", 0.1667, 0.6667, 0.358], ["N", 0.3333, 1.0, 0.358], ["N", 0.1667, 0.1667, 0.358], ["N", 0.3333, 0.5, 0.358], ["N", 0.5, 0.8333, 0.358], ["N", 0.5, 0.3333, 0.358], ["N", 0.6667, 0.6667, 0.358], ["N", 0.8333, 1.0, 0.358], ["N", 0.6667, 0.1667, 0.358], ["N", 0.8333, 0.5, 0.358], ["N", 0.0, 0.8333, 0.358], ["N", 1.0, 0.3333, 0.358], ["H", 0.3333, 1.0, 0.3366], ["H", 0.1667, 0.1667, 0.3366], ["H", 0.3333, 0.5, 0.3366], ["H", 0.5, 0.8333, 0.3366], ["H", 0.6667, 0.6667, 0.3366], ["H", 0.6667, 0.1667, 0.3366], ["H", 0.8333, 0.5, 0.3366], ["H", 0.0, 0.8333, 0.3366], ["H", 1.0, 0.3333, 0.3366], ["Ga", 0.0179, 0.5036, 0.0014], ["Ga", 0.1715, 0.8366, 0.0016], ["Ga", 0.9975, 0.9896, 0.0001], ["Ga", 0.1606, 0.3246, 0.0035], ["Ga", 0.3397, 0.6783, 0.9998], ["Ga", 0.3281, 0.1655, 0.9999], ["Ga", 0.4899, 0.4968, 0.9995], ["Ga", 0.6699, 0.8286, 0.9979], ["Ga", 0.5056, 0.0074, 0.997], ["Ga", 0.6647, 0.3323, 0.0029], ["Ga", 0.8418, 0.6583, 0.9981], ["Ga", 0.8344, 0.1699, 0.9991], ["N", 0.1742, 0.6732, 0.0147], ["N", 0.3385, 0.0043, 0.0131], ["N", 0.1622, 0.1578, 0.0145], ["N", 0.3277, 0.5024, 0.0134], ["N", 0.5086, 0.8399, 0.0123], ["N", 0.4953, 0.3335, 0.0135], ["N", 0.669, 0.6604, 0.0114], ["N", 0.8339, 0.9992, 0.0118], ["N", 0.6675, 0.1661, 0.014], ["N", 0.841, 0.4952, 0.0135], ["N", 0.9996, 0.8267, 0.0142], ["N", 0.9978, 0.3299, 0.0152], ["Ga", 0.1679, 0.6675, 0.0553], ["Ga", 0.335, 0.001, 0.0542], ["Ga", 0.1662, 0.1646, 0.0552], ["Ga", 0.3331, 0.5012, 0.0546], ["Ga", 0.5018, 0.8351, 0.0538], ["Ga", 0.4988, 0.3334, 0.0547], ["Ga", 0.6675, 0.6661, 0.0535], ["Ga", 0.8333, 0.0001, 0.0537], ["Ga", 0.6666, 0.1656, 0.0546], ["Ga", 0.8348, 0.5001, 0.0546], ["Ga", 0.9997, 0.8322, 0.0548], ["Ga", 0.9986, 0.3325, 0.0554], ["N", 0.0, 0.5, 0.0681], ["N", 0.1667, 0.8333, 0.0681], ["N", 0.0, 0.0, 0.0681], ["N", 0.1667, 0.3333, 0.0681], ["N", 0.3333, 0.6667, 0.0681], ["N", 0.3333, 0.1667, 0.0681], ["N", 0.5, 0.5, 0.0681], ["N", 0.6667, 0.8333, 0.0681], ["N", 0.5, 0.0, 0.0681], ["N", 0.6667, 0.3333, 0.0681], ["N", 0.8333, 0.6667, 0.0681], ["N", 0.8333, 0.1667, 0.0681], ["Ga", 0.0, 0.5, 0.1092], ["Ga", 0.1667, 0.8333, 0.1092], ["Ga", 0.0, 0.0, 0.1092], ["Ga", 0.1667, 0.3333, 0.1092], ["Ga", 0.3333, 0.6667, 0.1092], ["Ga", 0.3333, 0.1667, 0.1092], ["Ga", 0.5, 0.5, 0.1092], ["Ga", 0.6667, 0.8333, 0.1092], ["Ga", 0.5, 0.0, 0.1092], ["Ga", 0.6667, 0.3333, 0.1092], ["Ga", 0.8333, 0.6667, 0.1092], ["Ga", 0.8333, 0.1667, 0.1092], ["N", 0.1667, 0.6667, 0.1227], ["N", 0.3333, 1.0, 0.1227], ["N", 0.1667, 0.1667, 0.1227], ["N", 0.3333, 0.5, 0.1227], ["N", 0.5, 0.8333, 0.1227], ["N", 0.5, 0.3333, 0.1227], ["N", 0.6667, 0.6667, 0.1227], ["N", 0.8333, 1.0, 0.1227], ["N", 0.6667, 0.1667, 0.1227], ["N", 0.8333, 0.5, 0.1227], ["N", 0.0, 0.8333, 0.1227], ["N", 1.0, 0.3333, 0.1227], ["Ga", 0.1667, 0.6667, 0.1638], ["Ga", 0.3333, 1.0, 0.1638], ["Ga", 0.1667, 0.1667, 0.1638], ["Ga", 0.3333, 0.5, 0.1638], ["Ga", 0.5, 0.8333, 0.1638], ["Ga", 0.5, 0.3333, 0.1638], ["Ga", 0.6667, 0.6667, 0.1638], ["Ga", 0.8333, 1.0, 0.1638], ["Ga", 0.6667, 0.1667, 0.1638], ["Ga", 0.8333, 0.5, 0.1638], ["Ga", 0.0, 0.8333, 0.1638], ["Ga", 1.0, 0.3333, 0.1638], ["N", 0.0, 0.5, 0.1773], ["N", 0.1667, 0.8333, 0.1773], ["N", 0.0, 0.0, 0.1773], ["N", 0.1667, 0.3333, 0.1773], ["N", 0.3333, 0.6667, 0.1773], ["N", 0.3333, 0.1667, 0.1773], ["N", 0.5, 0.5, 0.1773], ["N", 0.6667, 0.8333, 0.1773], ["N", 0.5, 0.0, 0.1773], ["N", 0.6667, 0.3333, 0.1773], ["N", 0.8333, 0.6667, 0.1773], ["N", 0.8333, 0.1667, 0.1773], ["Ga", 0.0, 0.5, 0.2184], ["Ga", 0.1667, 0.8333, 0.2184], ["Ga", 0.0, 0.0, 0.2184], ["Ga", 0.1667, 0.3333, 0.2184], ["Ga", 0.3333, 0.6667, 0.2184], ["Ga", 0.3333, 0.1667, 0.2184], ["Ga", 0.5, 0.5, 0.2184], ["Ga", 0.6667, 0.8333, 0.2184], ["Ga", 0.5, 0.0, 0.2184], ["Ga", 0.6667, 0.3333, 0.2184], ["Ga", 0.8333, 0.6667, 0.2184], ["Ga", 0.8333, 0.1667, 0.2184], ["N", 0.1667, 0.6667, 0.2319], ["N", 0.3333, 1.0, 0.2319], ["N", 0.1667, 0.1667, 0.2319], ["N", 0.3333, 0.5, 0.2319], ["N", 0.5, 0.8333, 0.2319], ["N", 0.5, 0.3333, 0.2319], ["N", 0.6667, 0.6667, 0.2319], ["N", 0.8333, 1.0, 0.2319], ["N", 0.6667, 0.1667, 0.2319], ["N", 0.8333, 0.5, 0.2319], ["N", 0.0, 0.8333, 0.2319], ["N", 1.0, 0.3333, 0.2319], ["H", 0.3333, 1.0, 0.2533], ["H", 0.1667, 0.1667, 0.2533], ["H", 0.3333, 0.5, 0.2533], ["H", 0.5, 0.8333, 0.2533], ["H", 0.6667, 0.6667, 0.2533], ["H", 0.6667, 0.1667, 0.2533], ["H", 0.8333, 0.5, 0.2533], ["H", 0.0, 0.8333, 0.2533], ["H", 1.0, 0.3333, 0.2533], ["Zr", 0.0396, 0.1862, 0.7732], ["O", 0.548, 0.2409, 0.6844], ["N", 0.4128, 0.5666, 0.854], ["Y", 0.4114, 0.1951, 0.722], ["N", 0.5635, 0.3977, 0.9117], ["Zr", 0.1434, 0.1078, 0.8302], ["O", 0.3158, 0.1778, 0.9602], ["N", 0.8616, 0.6358, 0.9585], ["Y", 0.0963, 0.1415, 0.935], ["O", 0.2993, 0.8275, 0.7797], ["O", 0.0775, 0.972, 0.907], ["O", 0.4925, 0.8541, 0.9069], ["Y", 0.2558, 0.4893, 0.9447], ["O", 0.1955, 0.3422, 0.9064], ["Y", 0.1346, 0.1539, 0.6528], ["O", 0.9923, 0.9757, 0.6265], ["Y", 0.4595, 0.8061, 0.8605], ["O", 0.7817, 0.1848, 0.8501], ["Zr", 0.5999, 0.6263, 0.825], ["O", 0.0492, 0.8267, 0.7763], ["Zr", 0.8605, 0.8289, 0.7761], ["N", 0.4069, 0.5831, 0.7929], ["O", 0.0594, 0.3946, 0.8453], ["O", 0.8638, 0.6848, 0.6273], ["O", 0.0688, 0.8868, 0.8511], ["N", 0.5099, 0.0294, 0.9568], ["O", 0.8784, 0.0611, 0.9086], ["Y", 0.7687, 0.5035, 0.7823], ["O", 0.8407, 0.3688, 0.6787], ["O", 0.8274, 0.1874, 0.96], ["O", 0.1683, 0.791, 0.9081], ["O", 0.9254, 0.0033, 0.7476], ["O", 0.5201, 0.5149, 0.6706], ["Zr", 0.3528, 0.8631, 0.9355], ["Y", 0.2707, 0.4127, 0.7089], ["Y", 0.6694, 0.5916, 0.7105], ["O", 0.3735, 0.9522, 0.8565], ["O", 0.8688, 0.3859, 0.9009], ["O", 0.3486, 0.7074, 0.9602], ["Y", 0.6629, 0.6121, 0.9415], ["O", 0.9535, 0.5373, 0.8084], ["Zr", 0.4802, 0.3285, 0.6575], ["O", 0.6134, 0.4887, 0.853], ["O", 0.9797, 0.093, 0.8538], ["O", 0.157, 0.3297, 0.6264], ["Y", 0.7774, 0.0043, 0.8229], ["Zr", 0.6876, 0.1809, 0.7667], ["N", 0.0117, 0.5204, 0.6307], ["Y", 0.7512, 0.4934, 0.8851], ["Zr", 0.4692, 0.7955, 0.7804], ["Zr", 0.163, 0.4898, 0.6493], ["O", 0.6801, 0.8177, 0.9584], ["N", 0.7845, 0.1184, 0.7077], ["Y", 0.2858, 0.7611, 0.7128], ["Y", 0.8891, 0.8967, 0.8793], ["O", 0.8237, 0.7015, 0.9041], ["N", 0.0753, 0.3039, 0.7371], ["Y", 0.8621, 0.4004, 0.9461], ["Zr", 0.0208, 0.8046, 0.9379], ["O", 0.0774, 0.575, 0.7151], ["Y", 0.6667, 0.1359, 0.6689], ["Zr", 0.8853, 0.3342, 0.8206], ["O", 0.9999, 0.955, 0.9614], ["Zr", 0.2567, 0.5079, 0.8268], ["Zr", 0.8487, 0.5152, 0.6509], ["Y", 0.4996, 0.7236, 0.6601], ["N", 0.8731, 0.201, 0.7901], ["O", 0.838, 0.6481, 0.6801], ["Zr", 0.6277, 0.9075, 0.7173], ["O", 0.9729, 0.0083, 0.802], ["O", 0.7673, 0.6583, 0.7511], ["O", 0.2627, 0.6911, 0.8318], ["N", 0.9829, 0.9879, 0.6817], ["O", 0.3383, 0.1996, 0.6289], ["O", 0.6878, 0.8066, 0.6321], ["Y", 0.4785, 0.0983, 0.8217], ["O", 0.142, 0.2981, 0.9656], ["O", 0.6598, 0.3758, 0.6302], ["O", 0.6863, 0.2844, 0.8046], ["O", 0.6846, 0.8187, 0.8522], ["O", 0.0654, 0.5022, 0.9632], ["O", 0.2855, 0.9622, 0.7249], ["O", 0.3837, 0.0588, 0.9114], ["O", 0.185, 0.8431, 0.9624], ["O", 0.5475, 0.9444, 0.8164], ["O", 0.2514, 0.1712, 0.7566], ["O", 0.4559, 0.4251, 0.7344], ["Zr", 0.2338, 0.9639, 0.8818], ["O", 0.6841, 0.7821, 0.6942], ["Y", 0.1154, 0.7594, 0.8166], ["Zr", 0.8532, 0.8261, 0.6571], ["N", 0.6704, 0.0724, 0.6235], ["O", 0.4769, 0.1283, 0.7684], ["O", 0.296, 0.5896, 0.6846], ["O", 0.261, 0.031, 0.8095], ["N", 0.2057, 0.292, 0.8053], ["Zr", 0.9645, 0.1152, 0.7096], ["Y", 0.9602, 0.2571, 0.8818], ["Y", 0.6893, 0.9912, 0.9365], ["O", 0.6747, 0.8139, 0.7926], ["O", 0.3099, 0.249, 0.6865], ["O", 0.5538, 0.4437, 0.7972], ["O", 0.4566, 0.5039, 0.961], ["N", 0.33, 0.6376, 0.6287], ["N", 0.5034, 0.9062, 0.6872], ["Y", 0.4049, 0.3856, 0.8794], ["O", 0.4386, 0.7363, 0.7379], ["N", 0.7722, 0.3615, 0.7445], ["Zr", 0.9283, 0.3815, 0.7174], ["O", 0.615, 0.9752, 0.7576], ["Zr", 0.2478, 0.9771, 0.7661], ["Zr", 0.3832, 0.3943, 0.7773], ["Zr", 0.4845, 0.2147, 0.9394], ["O", 0.0867, 0.2978, 0.6801], ["O", 0.8051, 0.6874, 0.81], ["O", 0.2924, 0.1708, 0.862], ["O", 0.6546, 0.3359, 0.964]]}, "structure_after_r2scan": {"lattice_angstrom": [[9.567, 5.524, 0.0], [-9.567, 5.524, 0.0], [0.0, 0.0, 47.563]], "sites_fractional": [["Ga", 0.0, 0.5012, 0.5915], ["Ga", 0.1695, 0.8343, 0.5835], ["Ga", 0.9959, 0.9973, 0.5888], ["Ga", 0.1603, 0.3305, 0.5881], ["Ga", 0.3347, 0.6671, 0.5914], ["Ga", 0.3319, 0.1687, 0.5903], ["Ga", 0.4982, 0.5049, 0.5827], ["Ga", 0.6696, 0.84, 0.5946], ["Ga", 0.5274, 0.0122, 0.5939], ["Ga", 0.6662, 0.3395, 0.5903], ["Ga", 0.8371, 0.6703, 0.5894], ["Ga", 0.8107, 0.1578, 0.5933], ["N", 0.1679, 0.6667, 0.576], ["N", 0.3422, 0.0032, 0.5796], ["N", 0.1652, 0.1642, 0.5761], ["N", 0.3289, 0.498, 0.5749], ["N", 0.5028, 0.835, 0.578], ["N", 0.498, 0.3359, 0.5765], ["N", 0.6687, 0.6713, 0.577], ["N", 0.8305, 0.0007, 0.5771], ["N", 0.6644, 0.1801, 0.574], ["N", 0.8339, 0.5028, 0.5766], ["N", 0.0027, 0.8345, 0.5749], ["N", 0.9895, 0.3281, 0.5776], ["Ga", 0.1666, 0.6646, 0.535], ["Ga", 0.3379, 0.0023, 0.536], ["Ga", 0.1662, 0.1663, 0.5353], ["Ga", 0.3312, 0.4999, 0.5342], ["Ga", 0.5013, 0.8341, 0.5369], ["Ga", 0.5008, 0.3323, 0.5349], ["Ga", 0.6689, 0.6702, 0.5353], ["Ga", 0.8318, 0.0005, 0.5363], ["Ga", 0.667, 0.1682, 0.5348], ["Ga", 0.8334, 0.4994, 0.5358], ["Ga", 0.9993, 0.8336, 0.5342], ["Ga", 0.9961, 0.3314, 0.5364], ["N", 0.0, 0.5, 0.5218], ["N", 0.1667, 0.8333, 0.5218], ["N", 0.0, 0.0, 0.5218], ["N", 0.1667, 0.3333, 0.5218], ["N", 0.3333, 0.6667, 0.5218], ["N", 0.3333, 0.1667, 0.5218], ["N", 0.5, 0.5, 0.5218], ["N", 0.6667, 0.8333, 0.5218], ["N", 0.5, 0.0, 0.5218], ["N", 0.6667, 0.3333, 0.5218], ["N", 0.8333, 0.6667, 0.5218], ["N", 0.8333, 0.1667, 0.5218], ["Ga", 0.0, 0.5, 0.4807], ["Ga", 0.1667, 0.8333, 0.4807], ["Ga", 0.0, 0.0, 0.4807], ["Ga", 0.1667, 0.3333, 0.4807], ["Ga", 0.3333, 0.6667, 0.4807], ["Ga", 0.3333, 0.1667, 0.4807], ["Ga", 0.5, 0.5, 0.4807], ["Ga", 0.6667, 0.8333, 0.4807], ["Ga", 0.5, 0.0, 0.4807], ["Ga", 0.6667, 0.3333, 0.4807], ["Ga", 0.8333, 0.6667, 0.4807], ["Ga", 0.8333, 0.1667, 0.4807], ["N", 0.1667, 0.6667, 0.4672], ["N", 0.3333, 1.0, 0.4672], ["N", 0.1667, 0.1667, 0.4672], ["N", 0.3333, 0.5, 0.4672], ["N", 0.5, 0.8333, 0.4672], ["N", 0.5, 0.3333, 0.4672], ["N", 0.6667, 0.6667, 0.4672], ["N", 0.8333, 1.0, 0.4672], ["N", 0.6667, 0.1667, 0.4672], ["N", 0.8333, 0.5, 0.4672], ["N", 0.0, 0.8333, 0.4672], ["N", 1.0, 0.3333, 0.4672], ["Ga", 0.1667, 0.6667, 0.4261], ["Ga", 0.3333, 1.0, 0.4261], ["Ga", 0.1667, 0.1667, 0.4261], ["Ga", 0.3333, 0.5, 0.4261], ["Ga", 0.5, 0.8333, 0.4261], ["Ga", 0.5, 0.3333, 0.4261], ["Ga", 0.6667, 0.6667, 0.4261], ["Ga", 0.8333, 1.0, 0.4261], ["Ga", 0.6667, 0.1667, 0.4261], ["Ga", 0.8333, 0.5, 0.4261], ["Ga", 0.0, 0.8333, 0.4261], ["Ga", 1.0, 0.3333, 0.4261], ["N", 0.0, 0.5, 0.4126], ["N", 0.1667, 0.8333, 0.4126], ["N", 0.0, 0.0, 0.4126], ["N", 0.1667, 0.3333, 0.4126], ["N", 0.3333, 0.6667, 0.4126], ["N", 0.3333, 0.1667, 0.4126], ["N", 0.5, 0.5, 0.4126], ["N", 0.6667, 0.8333, 0.4126], ["N", 0.5, 0.0, 0.4126], ["N", 0.6667, 0.3333, 0.4126], ["N", 0.8333, 0.6667, 0.4126], ["N", 0.8333, 0.1667, 0.4126], ["Ga", 0.0, 0.5, 0.3715], ["Ga", 0.1667, 0.8333, 0.3715], ["Ga", 0.0, 0.0, 0.3715], ["Ga", 0.1667, 0.3333, 0.3715], ["Ga", 0.3333, 0.6667, 0.3715], ["Ga", 0.3333, 0.1667, 0.3715], ["Ga", 0.5, 0.5, 0.3715], ["Ga", 0.6667, 0.8333, 0.3715], ["Ga", 0.5, 0.0, 0.3715], ["Ga", 0.6667, 0.3333, 0.3715], ["Ga", 0.8333, 0.6667, 0.3715], ["Ga", 0.8333, 0.1667, 0.3715], ["N", 0.1667, 0.6667, 0.358], ["N", 0.3333, 1.0, 0.358], ["N", 0.1667, 0.1667, 0.358], ["N", 0.3333, 0.5, 0.358], ["N", 0.5, 0.8333, 0.358], ["N", 0.5, 0.3333, 0.358], ["N", 0.6667, 0.6667, 0.358], ["N", 0.8333, 1.0, 0.358], ["N", 0.6667, 0.1667, 0.358], ["N", 0.8333, 0.5, 0.358], ["N", 0.0, 0.8333, 0.358], ["N", 1.0, 0.3333, 0.358], ["H", 0.3333, 1.0, 0.3366], ["H", 0.1667, 0.1667, 0.3366], ["H", 0.3333, 0.5, 0.3366], ["H", 0.5, 0.8333, 0.3366], ["H", 0.6667, 0.6667, 0.3366], ["H", 0.6667, 0.1667, 0.3366], ["H", 0.8333, 0.5, 0.3366], ["H", 0.0, 0.8333, 0.3366], ["H", 1.0, 0.3333, 0.3366], ["Ga", 0.0174, 0.5037, 0.0013], ["Ga", 0.1712, 0.8368, 0.0014], ["Ga", 0.9983, 0.9905, 0.0001], ["Ga", 0.161, 0.3249, 0.0033], ["Ga", 0.3393, 0.6783, 0.9997], ["Ga", 0.329, 0.1662, 0.0001], ["Ga", 0.4903, 0.4978, 0.9995], ["Ga", 0.6699, 0.8289, 0.9979], ["Ga", 0.5056, 0.0075, 0.997], ["Ga", 0.6648, 0.3327, 0.003], ["Ga", 0.8418, 0.6592, 0.9982], ["Ga", 0.8344, 0.1696, 0.9992], ["N", 0.174, 0.6733, 0.0146], ["N", 0.3383, 0.0043, 0.0132], ["N", 0.1627, 0.1585, 0.0146], ["N", 0.3276, 0.5026, 0.0134], ["N", 0.5083, 0.8396, 0.0123], ["N", 0.4957, 0.3344, 0.0137], ["N", 0.669, 0.6612, 0.0116], ["N", 0.8343, 0.9994, 0.0119], ["N", 0.6678, 0.1665, 0.0141], ["N", 0.8411, 0.4955, 0.0136], ["N", 0.0003, 0.8278, 0.0142], ["N", 0.9983, 0.3301, 0.0151], ["Ga", 0.1678, 0.6676, 0.0551], ["Ga", 0.335, 0.001, 0.0542], ["Ga", 0.1661, 0.1647, 0.0551], ["Ga", 0.3329, 0.5012, 0.0545], ["Ga", 0.5017, 0.8351, 0.0536], ["Ga", 0.4988, 0.3336, 0.0547], ["Ga", 0.6675, 0.6662, 0.0534], ["Ga", 0.8333, 0.0001, 0.0536], ["Ga", 0.6665, 0.1655, 0.0545], ["Ga", 0.835, 0.5002, 0.0545], ["Ga", 0.9997, 0.8323, 0.0547], ["Ga", 0.9986, 0.3325, 0.0553], ["N", 0.0, 0.5, 0.0681], ["N", 0.1667, 0.8333, 0.0681], ["N", 0.0, 0.0, 0.0681], ["N", 0.1667, 0.3333, 0.0681], ["N", 0.3333, 0.6667, 0.0681], ["N", 0.3333, 0.1667, 0.0681], ["N", 0.5, 0.5, 0.0681], ["N", 0.6667, 0.8333, 0.0681], ["N", 0.5, 0.0, 0.0681], ["N", 0.6667, 0.3333, 0.0681], ["N", 0.8333, 0.6667, 0.0681], ["N", 0.8333, 0.1667, 0.0681], ["Ga", 0.0, 0.5, 0.1092], ["Ga", 0.1667, 0.8333, 0.1092], ["Ga", 0.0, 0.0, 0.1092], ["Ga", 0.1667, 0.3333, 0.1092], ["Ga", 0.3333, 0.6667, 0.1092], ["Ga", 0.3333, 0.1667, 0.1092], ["Ga", 0.5, 0.5, 0.1092], ["Ga", 0.6667, 0.8333, 0.1092], ["Ga", 0.5, 0.0, 0.1092], ["Ga", 0.6667, 0.3333, 0.1092], ["Ga", 0.8333, 0.6667, 0.1092], ["Ga", 0.8333, 0.1667, 0.1092], ["N", 0.1667, 0.6667, 0.1227], ["N", 0.3333, 1.0, 0.1227], ["N", 0.1667, 0.1667, 0.1227], ["N", 0.3333, 0.5, 0.1227], ["N", 0.5, 0.8333, 0.1227], ["N", 0.5, 0.3333, 0.1227], ["N", 0.6667, 0.6667, 0.1227], ["N", 0.8333, 1.0, 0.1227], ["N", 0.6667, 0.1667, 0.1227], ["N", 0.8333, 0.5, 0.1227], ["N", 0.0, 0.8333, 0.1227], ["N", 1.0, 0.3333, 0.1227], ["Ga", 0.1667, 0.6667, 0.1638], ["Ga", 0.3333, 1.0, 0.1638], ["Ga", 0.1667, 0.1667, 0.1638], ["Ga", 0.3333, 0.5, 0.1638], ["Ga", 0.5, 0.8333, 0.1638], ["Ga", 0.5, 0.3333, 0.1638], ["Ga", 0.6667, 0.6667, 0.1638], ["Ga", 0.8333, 1.0, 0.1638], ["Ga", 0.6667, 0.1667, 0.1638], ["Ga", 0.8333, 0.5, 0.1638], ["Ga", 0.0, 0.8333, 0.1638], ["Ga", 1.0, 0.3333, 0.1638], ["N", 0.0, 0.5, 0.1773], ["N", 0.1667, 0.8333, 0.1773], ["N", 0.0, 0.0, 0.1773], ["N", 0.1667, 0.3333, 0.1773], ["N", 0.3333, 0.6667, 0.1773], ["N", 0.3333, 0.1667, 0.1773], ["N", 0.5, 0.5, 0.1773], ["N", 0.6667, 0.8333, 0.1773], ["N", 0.5, 0.0, 0.1773], ["N", 0.6667, 0.3333, 0.1773], ["N", 0.8333, 0.6667, 0.1773], ["N", 0.8333, 0.1667, 0.1773], ["Ga", 0.0, 0.5, 0.2184], ["Ga", 0.1667, 0.8333, 0.2184], ["Ga", 0.0, 0.0, 0.2184], ["Ga", 0.1667, 0.3333, 0.2184], ["Ga", 0.3333, 0.6667, 0.2184], ["Ga", 0.3333, 0.1667, 0.2184], ["Ga", 0.5, 0.5, 0.2184], ["Ga", 0.6667, 0.8333, 0.2184], ["Ga", 0.5, 0.0, 0.2184], ["Ga", 0.6667, 0.3333, 0.2184], ["Ga", 0.8333, 0.6667, 0.2184], ["Ga", 0.8333, 0.1667, 0.2184], ["N", 0.1667, 0.6667, 0.2319], ["N", 0.3333, 1.0, 0.2319], ["N", 0.1667, 0.1667, 0.2319], ["N", 0.3333, 0.5, 0.2319], ["N", 0.5, 0.8333, 0.2319], ["N", 0.5, 0.3333, 0.2319], ["N", 0.6667, 0.6667, 0.2319], ["N", 0.8333, 1.0, 0.2319], ["N", 0.6667, 0.1667, 0.2319], ["N", 0.8333, 0.5, 0.2319], ["N", 0.0, 0.8333, 0.2319], ["N", 1.0, 0.3333, 0.2319], ["H", 0.3333, 1.0, 0.2533], ["H", 0.1667, 0.1667, 0.2533], ["H", 0.3333, 0.5, 0.2533], ["H", 0.5, 0.8333, 0.2533], ["H", 0.6667, 0.6667, 0.2533], ["H", 0.6667, 0.1667, 0.2533], ["H", 0.8333, 0.5, 0.2533], ["H", 0.0, 0.8333, 0.2533], ["H", 1.0, 0.3333, 0.2533], ["Zr", 0.0405, 0.1845, 0.7727], ["O", 0.5461, 0.2365, 0.6846], ["N", 0.4127, 0.5681, 0.8542], ["Y", 0.4112, 0.191, 0.7227], ["N", 0.5639, 0.3982, 0.9118], ["Zr", 0.1428, 0.1083, 0.8301], ["O", 0.3191, 0.1788, 0.9607], ["N", 0.8597, 0.6388, 0.9588], ["Y", 0.0894, 0.1409, 0.9343], ["O", 0.3002, 0.8312, 0.7811], ["O", 0.0776, 0.973, 0.9071], ["O", 0.4908, 0.8527, 0.9072], ["Y", 0.2557, 0.4891, 0.9442], ["O", 0.1932, 0.3423, 0.9064], ["Y", 0.1309, 0.1474, 0.6529], ["O", 0.9892, 0.9702, 0.6265], ["Y", 0.4595, 0.8071, 0.8604], ["O", 0.7816, 0.1844, 0.8495], ["Zr", 0.5986, 0.6267, 0.8249], ["O", 0.0461, 0.8235, 0.7764], ["Zr", 0.8582, 0.8272, 0.7761], ["N", 0.4076, 0.5841, 0.7935], ["O", 0.0582, 0.393, 0.8451], ["O", 0.8616, 0.6793, 0.6273], ["O", 0.0683, 0.8865, 0.8515], ["N", 0.5097, 0.0289, 0.9569], ["O", 0.8772, 0.0596, 0.9084], ["Y", 0.7671, 0.5025, 0.7826], ["O", 0.837, 0.3643, 0.6787], ["O", 0.8281, 0.1854, 0.9601], ["O", 0.1679, 0.7914, 0.9081], ["O", 0.9212, 0.9997, 0.7474], ["O", 0.5154, 0.508, 0.6711], ["Zr", 0.3509, 0.8629, 0.9355], ["Y", 0.2696, 0.4065, 0.7086], ["Y", 0.6671, 0.5862, 0.7111], ["O", 0.3764, 0.9563, 0.8567], ["O", 0.8646, 0.3813, 0.9011], ["O", 0.3459, 0.7063, 0.9603], ["Y", 0.6623, 0.613, 0.9407], ["O", 0.9519, 0.5369, 0.8088], ["Zr", 0.4757, 0.3218, 0.6578], ["O", 0.613, 0.4906, 0.8533], ["O", 0.9781, 0.092, 0.8537], ["O", 0.1515, 0.3235, 0.6263], ["Y", 0.7772, 0.0039, 0.8227], ["Zr", 0.6881, 0.1809, 0.7661], ["N", 0.0086, 0.5153, 0.6309], ["Y", 0.7506, 0.4916, 0.8847], ["Zr", 0.4683, 0.7955, 0.7805], ["Zr", 0.1584, 0.4828, 0.6496], ["O", 0.6797, 0.8189, 0.9586], ["N", 0.7803, 0.1142, 0.7079], ["Y", 0.2831, 0.7598, 0.7124], ["Y", 0.8901, 0.8955, 0.8786], ["O", 0.8263, 0.701, 0.9041], ["N", 0.0742, 0.3024, 0.7368], ["Y", 0.8598, 0.3968, 0.9459], ["Zr", 0.0193, 0.8053, 0.9376], ["O", 0.0735, 0.5743, 0.7145], ["Y", 0.6629, 0.1296, 0.6691], ["Zr", 0.8851, 0.3335, 0.8201], ["O", 0.0011, 0.9571, 0.9615], ["Zr", 0.2562, 0.5099, 0.8271], ["Zr", 0.8442, 0.5091, 0.651], ["Y", 0.4956, 0.7166, 0.6609], ["N", 0.8736, 0.1998, 0.7896], ["O", 0.8325, 0.6421, 0.6799], ["Zr", 0.6237, 0.9038, 0.7173], ["O", 0.972, 0.0075, 0.8019], ["O", 0.7637, 0.6562, 0.7513], ["O", 0.2595, 0.6911, 0.8331], ["N", 0.9768, 0.9828, 0.6817], ["O", 0.335, 0.1932, 0.629], ["O", 0.6824, 0.8007, 0.6324], ["Y", 0.4764, 0.0947, 0.8203], ["O", 0.1446, 0.299, 0.9654], ["O", 0.6564, 0.3713, 0.6302], ["O", 0.6855, 0.2819, 0.8039], ["O", 0.6847, 0.8184, 0.8523], ["O", 0.0625, 0.4999, 0.9632], ["O", 0.283, 0.9585, 0.7251], ["O", 0.3822, 0.058, 0.9119], ["O", 0.183, 0.8422, 0.9624], ["O", 0.5466, 0.9418, 0.8167], ["O", 0.2468, 0.1676, 0.7565], ["O", 0.4546, 0.421, 0.7345], ["Zr", 0.2345, 0.9653, 0.8816], ["O", 0.6777, 0.775, 0.6947], ["Y", 0.1142, 0.76, 0.8167], ["Zr", 0.8488, 0.8204, 0.6572], ["N", 0.6697, 0.068, 0.6234], ["O", 0.4757, 0.1287, 0.7678], ["O", 0.2915, 0.5839, 0.6847], ["O", 0.2584, 0.03, 0.8095], ["N", 0.2054, 0.292, 0.8053], ["Zr", 0.9611, 0.1118, 0.7096], ["Y", 0.9577, 0.256, 0.8811], ["Y", 0.6876, 0.9898, 0.9359], ["O", 0.6735, 0.8133, 0.7927], ["O", 0.3069, 0.242, 0.6865], ["O", 0.5516, 0.4422, 0.7977], ["O", 0.4578, 0.5069, 0.9612], ["N", 0.327, 0.6303, 0.6289], ["N", 0.4997, 0.9014, 0.6871], ["Y", 0.405, 0.3862, 0.8791], ["O", 0.4336, 0.7345, 0.7382], ["N", 0.7733, 0.3623, 0.7444], ["Zr", 0.9276, 0.3806, 0.7174], ["O", 0.6133, 0.9739, 0.7576], ["Zr", 0.2435, 0.9752, 0.7661], ["Zr", 0.3835, 0.3958, 0.7774], ["Zr", 0.4846, 0.2152, 0.9394], ["O", 0.0846, 0.2923, 0.6799], ["O", 0.8036, 0.6865, 0.8101], ["O", 0.2888, 0.1706, 0.8625], ["O", 0.6547, 0.3354, 0.9643]]}, "definitions": "The barrier for holes is the channel's valence edge less the insulator's, and that for electrons is the insulator's conduction edge less the channel's. By our own rule, the glass's valence edge passes over one filled level for every 20 anions, which in oxides usually puts it 0.2 to 0.7 eV under the highest, and with nitrogen can put it further. Its conduction edge passes over up to as many empty levels that are spread over fewer than ten atoms.", "run_times": ["r²SCAN and HSE06 on the channel's crystal (4 atoms): 11 s on 16 vCPUs (Intel Xeon).", "melt, quench and vibrations of the glass with PET-MAD, 6 runs (99 atoms): 1,512 to 1,624 s each on 4 vCPUs (AMD EPYC).", "r²SCAN relaxation of the glass in the DFT code, 6 runs (99 atoms): 198 to 818 s each on 16 vCPUs (AMD EPYC, Intel Xeon).", "levels of the glass in the DFT code, once with HSE06 and twice with dielectric-dependent PBE0, 6 runs (99 atoms): 198 to 499 s each on 16 vCPUs (AMD EPYC, Intel Xeon).", "melt and quench of the insulator on the channel with PET-MAD, 10 runs (285 atoms): 1,061 to 1,895 s each on 16 vCPUs (AMD EPYC).", "r²SCAN relaxation of the stack in the DFT code, 10 runs (375 atoms): 337 to 793 s each on 16 vCPUs (AMD EPYC, Intel Xeon)."]}